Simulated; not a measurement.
{"formula": "In2Te2Se", "space_group": "Cc", "property": "band gap under pressure", "method": {"name": "r²SCAN+rVV10, from cells of slightly less and more volume with the shape and atoms relaxed, at 0 K", "program": "dft", "known_error": "In our tests of r²SCAN on nine mostly stiff crystals without moments, the gap's dE/d ln V was on average 1.0 eV from the measured one and its dE/dP 7 meV per GPa, though a soft crystal's error per GPa can be many times that."}, "notes": ["The slopes leave out spin–orbit coupling, which can change them.", "The remaining notes are on the crystal's structure and ground state.", "The gap in r²SCAN+rVV10 is typically 20 to 30% too narrow, by our tests.", "With spin–orbit coupling a gap in r²SCAN+rVV10 is usually too narrow, so it needn't be nearer the real one than the gap without."], "caution": "Some of these results are doubtful; see the notes after them.", "values": {"gap_slope_with_pressure_meV_per_GPa": -20.4, "gap_slope_with_log_volume_eV": 0.48, "least_direct_gap_slope_with_log_volume_eV": 0.48, "hydrostatic_bulk_modulus_GPa": 23.5}, "structure": {"cell": {"a": 7.439, "b": 12.844, "c": 7.532, "beta": 109.35}, "sites": [["In", "4a", 0, 0.0892, 0], ["In", "4a", 0.046, 0.2574, 0.5088], ["Te", "4a", 0.1492, 0.2769, 0.903], ["Te", "4a", 0.1943, 0.076, 0.3936], ["Se", "4a", 0.1397, 0.4187, 0.3634]], "relaxed_in": "r²SCAN+rVV10", "starting_structure": "a calculated one, made by putting other elements into a structure from the Materials Project or the Crystallography Open Database and relaxing it with the learned potential PET-OMat"}, "ground_state": {"method": "r²SCAN+rVV10", "program": "dft", "energy_above_hull_meV_per_atom": 7, "band_gap_eV": 1.3, "band_gap_with_spin_orbit_eV": 1.14, "magnetic_order": "none"}, "notes_on_the_results": {"notes": ["With 2% less and more volume (steps of 0.02 in ln V), and the shape and atoms relaxed, the pressure changes by +0.50 and −0.44 GPa, which is a bulk modulus of 23.5 GPa. Each 1% of volume changes a by 0.22%, b by 0.43% and c by 0.28%, and the angles too.", "The r²SCAN+rVV10 gap changes by −11 meV when squeezed and by +8 meV when stretched, so dE/d ln V is 0.48 eV and dE/dP is −20.4 meV per GPa.", "The gap stays direct, so the least direct gap has nearly the same slope.", "A slope of under 1 eV in the volume is within the method's error, so even its sign is unsure."]}, "run_times": {"this_property": ["r²SCAN+rVV10 relaxation in a fixed cell, 9 runs (10 atoms, 5×5×5 k-mesh): from 28 s (1 step) to 1.9 min (6 steps) on 16 vCPUs, summing to 9.6 min.", "r²SCAN+rVV10 single point with band energies, 2 runs (10 atoms, 3×3×3 k-mesh, bands at 56 k-points): 17 to 19 s each on 16 vCPUs.", "r²SCAN+rVV10 single point with band energies (10 atoms, 3×3×3 k-mesh, bands at 24 k-points): 22 s on 4 vCPUs (AMD EPYC).", "Together these used 2.7 vCPU-hours."]}}